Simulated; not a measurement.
{"formula": "Ti4MnCo3", "space_group": "P4/mmm", "property": "magnetic moments under pressure", "method": {"name": "r²SCAN, from cells of slightly less and more volume with the shape and atoms relaxed, at 0 K", "program": "dft", "known_error": "In our tests of r²SCAN on three strongly magnetic metals, the net moment's fall with pressure was within 12% of the measured one in two of them, but three times too small in YFe₂, and in 29 crystals whose d ln m/d ln V was 1 or more, another meta-GGA found no magnetic order in half, and typically differed by a factor of two in the rest."}, "notes": ["The remaining notes are on the crystal's structure and ground state.", "r²SCAN can give a metal moments that are too large, or that the real one lacks, and can choose the wrong order."], "structure": {"cell": {"a": 2.974, "c": 11.937}, "sites": [["Ti", "2g", 0, 0, 0.12], ["Ti", "2g", 0, 0, 0.3734], ["Mn", "1c", 0.5, 0.5, 0], ["Co", "1d", 0.5, 0.5, 0.5], ["Co", "2h", 0.5, 0.5, 0.251]], "relaxed_in": "r²SCAN", "starting_structure": "a calculated one from the Alexandria database"}, "values": {"log_moment_slope_with_log_volume": 3.03, "hydrostatic_bulk_modulus_GPa": 168}, "ground_state": {"method": "r²SCAN", "program": "dft", "energy_above_hull_meV_per_atom": 0, "magnetic_order": "ferromagnetic"}, "notes_on_the_results": {"notes": ["With 2% less and more volume (steps of 0.02 in ln V), and the shape and atoms relaxed, in the same magnetic order, the pressure changes by +3.52 and −3.22 GPa, which is a bulk modulus of 168 GPa. Each 1% of volume changes a by 0.33% and c by 0.35%.", "The integral of the spin density's size, which is 0.76 μB per atom, changes by −5.60% when squeezed and by +6.52% when stretched, so d ln m/d ln V is 3.03. The net moment changes by −0.003 and +0.006 μB per formula unit."]}, "run_times": {"this_property": ["r²SCAN relaxation in a fixed cell, 5 runs (8 atoms, 864 k-points, spin-polarised): from 16 s (3 steps) to 31 s (4 steps) on 16 vCPUs (AMD EPYC), summing to 1.9 min."]}}